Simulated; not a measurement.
{"formula": "Mg2Au5Ga", "space_group": "I4/mmm", "property": "optical response and colour of a metal", "method": {"name": "r²SCAN", "program": "dft", "known_error": "In our tests on 21 metals, its reflectance near 633 nm missed the measured one by 4 percentage points in the median, but by 19 to 28 in copper, TiN and AuAl₂, and in an earlier test by 38 in VN."}, "notes": ["The spectrum is that of independent particles, without local fields or spin–orbit coupling. The free electrons' damping isn't calculated, but taken as 0.1 eV. The transitions between bands are smeared by 0.1 eV, and their lifetimes, which would smooth peaks and dips, are left out.", "A reflectance is a flat surface's at normal incidence, and the colour is that of its mirror reflection in daylight. They and ε are means over polarisations. The film is free-standing and has that mean ε, and the sunlight is AM1.5G. The sphere is far smaller than the wavelength, and a value for a range is a mean over photon energy.", "r²SCAN puts the filled d bands of Au too high, so any transitions from them begin too low, in a true metal by some tenths of an eV.", "The lowest plasmon is taken as the first energy at which ε₁ rises through zero with an ε₂ under 2, or under 5 if that zero is sharp."], "caution": "The crystal's structure or ground state is in some doubt; see the notes after the results.", "values": {"unscreened_plasma_energy_of_free_electrons_eV": 7.22, "least_unscreened_plasma_energy_over_polarisations_eV": 6.69, "polarisation_of_plasmon_and_onset": "across c", "lowest_plasmon_eV": null, "interband_onset_eV": null, "reflectance_percent": {"450 nm": 69, "550 nm": 75, "633 nm": 83, "650 nm": 83}, "permittivity_at_633_nm": {"ε1": -22, "ε2": 12}, "interband_ε2": {"0.5 eV": 76, "0.75 eV": 60, "1 eV": 55, "1.25 eV": 40, "1.5 eV": 22, "2 eV": 11, "3 eV": 8.0, "5 eV": 4.0}, "plasmonic_quality_−ε1/ε2_at_633_nm": 1.8, "colour_CIELAB": {"L*": 90, "a*": 2, "b*": 6, "C*": 6}, "sunlight_absorbed_by_an_opaque_piece_percent": 20, "daylight_through_a_10_nm_film_percent": 28, "width_of_hyperbolic_range_eV": 0.0, "absorption_of_a_small_sphere_in_water_um2_per_um3": {"400 to 700 nm": 16, "700 to 1350 nm": 2.0}, "mean_interband_ε2_from_800_to_2500_nm": 49}, "structure": {"cell": {"a": 6.022, "c": 7.591}, "sites": [["Mg", "4c", 0, 0.5, 0], ["Au", "2a", 0, 0, 0], ["Au", "8f", 0.25, 0.25, 0.25], ["Ga", "2b", 0, 0, 0.5]], "relaxed_in": "r²SCAN", "starting_structure": "a calculated one from the Alexandria database"}, "ground_state": {"method": "r²SCAN", "program": "dft", "energy_above_hull_meV_per_atom": 64, "magnetic_order": "none"}, "notes_on_the_results": {"notes": ["The free electrons' plasma energy is 7.22 eV (7.5 across c and 6.7 along c). The plasmon is given for light polarised across c, where the crystal conducts best. That polarisation's ε₁ first rises through zero at 8.47 eV, but with an ε₂ of 2.4 that is too damped to count as a plasmon. With such a loss a zero counts only if its width is under a fifth of its energy, and this one's width is 5.29 eV. That polarisation has no plasmon up to 21 eV.", "For light polarised across c, the ε₂ of the transitions between bands is already over 1 at 0.3 eV, the lowest energy that is looked at, so no onset is given.", "At 633 nm, depending on the polarisation, it reflects 81% across c and 86% along c, a contrast of 5 points.", "The absorption of a small sphere of it in water has no strong, clear peak between 0.5 and 5 eV, but rises to 112 μm² per μm³ by 5 eV. The sphere's plasmon needs ε₁ near −3.5 and a small ε₂.", "The remaining notes are on the crystal's structure and ground state.", "Another structure of this formula, one from Alexandria in space group Pbam, lies 30 meV per atom below the crystal."]}, "run_times": {"this_property": ["r²SCAN single point with independent-particle optics (8 atoms, 432 k-points, 108 bands, k·p interpolation between the k-points): 88 s on 4 vCPUs (Intel Xeon)."]}}